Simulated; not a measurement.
{"formula": "Sr3Pt7Au2", "space_group": "R-3m", "property": "optical response and colour of a metal", "method": {"name": "r²SCAN", "program": "dft", "known_error": "In our tests on 21 metals, its reflectance near 633 nm missed the measured one by 4 percentage points in the median, but by 19 to 28 in copper, TiN and AuAl₂, and in an earlier test by 38 in VN."}, "notes": ["The spectrum is that of independent particles, without local fields or spin–orbit coupling. The free electrons' damping isn't calculated, but taken as 0.1 eV. The transitions between bands are smeared by 0.1 eV, and their lifetimes, which would smooth peaks and dips, are left out.", "A reflectance is a flat surface's at normal incidence, and the colour is that of its mirror reflection in daylight. They and ε are means over polarisations. The film is free-standing and has that mean ε, and the sunlight is AM1.5G. The sphere is far smaller than the wavelength, and a value for a range is a mean over photon energy.", "The lowest plasmon is taken as the first energy at which ε₁ rises through zero with an ε₂ under 2, or under 5 if that zero is sharp."], "values": {"unscreened_plasma_energy_of_free_electrons_eV": 3.16, "least_unscreened_plasma_energy_over_polarisations_eV": 2.8, "polarisation_of_plasmon_and_onset": "across c", "lowest_plasmon_eV": null, "interband_onset_eV": null, "reflectance_percent": {"450 nm": 53, "550 nm": 60, "633 nm": 61, "650 nm": 61}, "permittivity_at_633_nm": {"ε1": -6.3, "ε2": 23}, "interband_ε2": {"0.5 eV": 53, "0.75 eV": 24, "1 eV": 30, "1.25 eV": 38, "1.5 eV": 35, "2 eV": 22, "3 eV": 11, "5 eV": 5.3}, "plasmonic_quality_−ε1/ε2_at_633_nm": 0.27, "colour_CIELAB": {"L*": 81, "a*": 1, "b*": 6, "C*": 6}, "sunlight_absorbed_by_an_opaque_piece_percent": 40, "daylight_through_a_10_nm_film_percent": 24, "width_of_hyperbolic_range_eV": 0.0, "absorption_of_a_small_sphere_in_water_um2_per_um3": {"400 to 700 nm": 18, "700 to 1350 nm": 4.1}, "mean_interband_ε2_from_800_to_2500_nm": 33}, "structure": {"cell": {"a": 5.515, "c": 27.004}, "sites": [["Sr", "3a", 0, 0, 0], ["Sr", "6c", 0, 0, 0.1412], ["Pt", "3b", 0, 0, 0.5], ["Pt", "18h", 0.1658, 0.8342, 0.2486], ["Au", "6c", 0, 0, 0.3327]], "relaxed_in": "r²SCAN", "starting_structure": "a calculated one from the Alexandria database"}, "ground_state": {"method": "r²SCAN", "program": "dft", "energy_above_hull_meV_per_atom": 0, "magnetic_order": "none"}, "notes_on_the_results": {"notes": ["The free electrons' plasma energy is 3.16 eV (3.3 across c and 2.8 along c). The plasmon is given for light polarised across c, where the crystal conducts best. That polarisation's ε₁ first rises through zero at 0.88 eV, but with an ε₂ of 18 that is too damped to count as a plasmon. That polarisation has no plasmon up to 24 eV.", "Up to 8 eV, the mean ε₂ of the transitions between bands has a local peak of 39 at 1.2 eV. For light polarised across c, the ε₂ of the transitions between bands is already over 1 at 0.3 eV, the lowest energy that is looked at, so no onset is given.", "At 633 nm, depending on the polarisation, it reflects 58% across c and 66% along c, a contrast of 8 points.", "The absorption of a small sphere of it in water has no strong, clear peak between 0.5 and 5 eV, but rises to 75 μm² per μm³ by 5 eV. The sphere's plasmon needs ε₁ near −3.5 and a small ε₂.", "From 6.18 eV to 7.15 eV, ε₁ is negative for one polarisation and positive for another, and that is the widest of several such stretches. But to count as hyperbolic it has to be larger in size than ε₂ in both, and no such range is 0.05 eV wide. Within that stretch it comes nearest at 6.64 eV, where ε is 0.73 + 4.6i across c and −0.35 + 3.8i along c."]}, "run_times": {"this_property": ["r²SCAN single point with independent-particle optics (12 atoms, 256 k-points, 217 bands, k·p interpolation between the k-points): 4.8 min on 4 vCPUs (Intel Xeon)."]}}